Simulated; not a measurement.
{"formula": "C15H10Cl2N2O2", "space_group": "P-1", "property": "band gap", "method": {"name": "HSE06, without phonons or spin–orbit coupling, but for the values that name the coupling", "program": "dft", "known_error": ""}, "notes": ["Coordinates of k are in the reciprocal axes of the conventional cell."], "values": {"band_gap_eV": 2.8, "gap_type": "direct", "valence_top_at": "zone-boundary point k = (0, 0.5, 0.5)", "conduction_bottom_at": "zone-boundary point k = (0, 0.5, 0.5)", "least_direct_gap_eV": 2.8, "band_gap_with_spin_orbit_eV": 2.8}, "structure": {"cell": {"a": 6.258, "b": 6.912, "c": 16.387, "alpha": 81.94, "beta": 84.55, "gamma": 73.59}, "sites": [["C", "2i", 0.0045, 0.3635, 0.4223], ["C", "2i", 0.0628, 0.7615, 0.9064], ["C", "2i", 0.0978, 0.4718, 0.2796], ["C", "2i", 0.1198, 0.4112, 0.7288], ["C", "2i", 0.1143, 0.8967, 0.761], ["C", "2i", 0.1196, 0.7165, 0.9879], ["C", "2i", 0.1595, 0.3581, 0.3552], ["C", "2i", 0.1834, 0.0045, 0.611], ["C", "2i", 0.1996, 0.837, 0.8452], ["C", "2i", 0.2133, 0.5172, 0.5858], ["C", "2i", 0.2746, 0.4066, 0.6614], ["C", "2i", 0.2696, 0.8928, 0.6877], ["C", "2i", 0.3165, 0.7493, 0.0081], ["C", "2i", 0.398, 0.8664, 0.8668], ["C", "2i", 0.456, 0.8229, 0.9484], ["H", "2i", 0.0129, 0.6589, 0.0355], ["H", "2i", 0.0067, 0.0936, 0.6145], ["H", "2i", 0.0555, 0.2725, 0.4801], ["H", "2i", 0.0902, 0.2605, 0.1116], ["H", "2i", 0.171, 0.3234, 0.7873], ["H", "2i", 0.2199, 0.4658, 0.2281], ["H", "2i", 0.3342, 0.5121, 0.5338], ["H", "2i", 0.4212, 0.1528, 0.4218], ["H", "2i", 0.3934, 0.1507, 0.0339], ["H", "2i", 0.5066, 0.9268, 0.821], ["O", "2i", 0.0881, 0.0496, 0.2472], ["O", "2i", 0.2975, 0.0045, 0.5454], ["N", "2i", 0.3773, 0.2359, 0.3657], ["N", "2i", 0.4776, 0.7791, 0.6962], ["Cl", "2i", 0.3873, 0.703, 0.11], ["Cl", "2i", 0.4538, 0.7393, 0.3262]], "relaxed_in": "r²SCAN+rVV10", "starting_structure": "a measured one from the Crystallography Open Database"}, "ground_state": {"method": "r²SCAN+rVV10", "program": "dft", "energy_above_hull_meV_per_atom": 356, "band_gap_eV": 2.08, "magnetic_order": "none"}, "notes_on_the_results": {"notes": ["The conduction bands are as low at the zone-boundary point k = (0, 0.5, 0), to within 0.01 eV.", "Spin–orbit coupling doesn't change the gap in r²SCAN on this structure, and so is taken not to change HSE06's.", "The remaining notes are on the crystal's structure and ground state.", "Its volume ends 7% smaller than in the measured structure from which it began. The calculation leaves out thermal and zero-point expansion."]}, "run_times": {"this_property": ["HSE06 single point with band energies (62 atoms, 16 k-points, bands at 4 k-points): 59 s on 32 vCPUs (Intel Xeon).", "r²SCAN single point, 2 runs (62 atoms): 16 s (16 k-points) and 46 s (60 k-points) on 16 vCPUs (Intel Xeon).", "r²SCAN single point with band energies, 3 runs (62 atoms, 16 k-points): from 6 s (bands at 15 k-points) to 50 s (bands at 70 k-points) on 16 vCPUs, summing to 89 s.", "r²SCAN+SOC single point with band energies (62 atoms, 16 k-points, with a search for the band edges over many further k-points): 17 s on 16 vCPUs (AMD EPYC).", "Together these used 76 vCPU-minutes.", "Of these, the runs added for a study of the band edges with spin–orbit coupling (methods run: r²SCAN, r²SCAN+SOC) used 45 vCPU-minutes.", "A calculation may also rest on runs that weren't added for it."]}}